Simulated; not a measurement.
{"formula": "C12H10Cl2CsN2O4", "space_group": "P-1", "property": "effective masses", "method": {"name": "r²SCAN+rVV10 without spin–orbit coupling or phonons, as the bare bands' conductivity masses, averaged over each edge's carriers at 300 K", "program": "The DFT code and BoltzTraP2 26.3.1", "known_error": "We have no test on bands as narrow as its holes', whose masses depend strongly on the functional, and whose real carriers often hop as small polarons, while in our tests the electrons' masses of 12 semiconductors were 8% off HSE06's."}, "notes": ["The layers lie in the ab plane.", "A carrier's mass is the harmonic mean over directions.", "The distance to the next band is the least at one k-point, among the states within 0.1 eV of the edge.", "Values are capped at 50 mₑ. A heavier mass is only rough, and the interpolation's noise can make it far too light.", "Coordinates of k are in the reciprocal axes of the conventional cell."], "caution": "The crystal's structure or ground state is in some doubt; see the notes after the results.", "values": {"electron_mass_mₑ": 1.8, "electron_masses_by_direction_mₑ": {"along a": 0.61, "along b": 36, "normal to the ab plane": "over 50"}, "electron_mass_within_layers_mₑ": 1.2, "electron_density_of_states_mass_mₑ": 4.0, "effective_density_of_conduction_states_at_300_K_per_cm3": 2e+20, "conduction_bottom_at": "zone-boundary point k = (0.5, 0, −0.5)", "distance_to_the_next_conduction_band_eV": 1.47, "hole_mass_mₑ": 4.8, "hole_masses_by_direction_mₑ": {"along a": 1.6, "at 4° from b": "over 50", "at 4° from the normal to the ab plane": "over 50"}, "hole_mass_within_layers_mₑ": 3.2, "hole_density_of_states_mass_mₑ": 5.8, "effective_density_of_valence_states_at_300_K_per_cm3": 3.5e+20, "valence_top_at": "zone-boundary point k = (0.5, −0.5, 0)", "distance_to_the_next_valence_band_eV": 0.9}, "structure": {"cell": {"a": 5.947, "b": 10.595, "c": 12.365, "alpha": 108.86, "beta": 92.58, "gamma": 90.78}, "sites": [["Cs", "2i", 0.252, 0.4687, 0.1254], ["C", "2i", 0.2289, 0.0425, 0.9828], ["C", "2i", 0.21, 0.6124, 0.4448], ["C", "2i", 0.2315, 0.9269, 0.879], ["C", "2i", 0.2453, 0.014, 0.0899], ["C", "2i", 0.2417, 0.7995, 0.8825], ["C", "2i", 0.2551, 0.1266, 0.1902], ["C", "2i", 0.2566, 0.8848, 0.0939], ["C", "2i", 0.2579, 0.1625, 0.5456], ["C", "2i", 0.2572, 0.7701, 0.9903], ["C", "2i", 0.2702, 0.8605, 0.1998], ["C", "2i", 0.3885, 0.7226, 0.4922], ["C", "2i", 0.4221, 0.2792, 0.5841], ["O", "2i", 0.1841, 0.3475, 0.8607], ["O", "2i", 0.2158, 0.159, 0.9807], ["O", "2i", 0.275, 0.6546, -0.0076], ["O", "2i", 0.4001, 0.3721, 0.6725], ["N", "2i", 0.2614, 0.2211, 0.2703], ["N", "2i", 0.2791, 0.8421, 0.2872], ["H", "2i", 0.088, 0.6164, 0.5091], ["H", "2i", 0.1178, 0.624, 0.3703], ["H", "2i", 0.1207, 0.1752, 0.6034], ["H", "2i", 0.1917, 0.1493, 0.4585], ["H", "2i", 0.2015, 0.2588, 0.8657], ["H", "2i", 0.2504, 0.3475, 0.7899], ["H", "2i", 0.2836, 0.5138, 0.4195], ["H", "2i", 0.3147, 0.8211, 0.5125], ["H", "2i", 0.3474, 0.0718, 0.5418], ["H", "2i", 0.4664, 0.7203, 0.5736], ["Cl", "2i", 0.2265, 0.9627, 0.7536], ["Cl", "2i", 0.2422, 0.6634, 0.7618]], "relaxed_in": "r²SCAN+rVV10", "starting_structure": "a measured one from the Crystallography Open Database"}, "ground_state": {"method": "r²SCAN+rVV10", "program": "dft", "energy_above_hull_meV_per_atom": 339, "magnetic_order": "none"}, "notes_on_the_results": {"notes": ["Electrons, whose edge lies at the zone-boundary point k = (0.5, 0, −0.5): 0.61 mₑ along a, 36.3 along b and 2900 normal to the ab plane, with a harmonic mean of 1.80. Within the layers the mass runs from 0.61 mₑ along a to 36.3 along b, with a harmonic mean of 1.20. Their density-of-states mass, with all bands and valleys, is 3.97 mₑ. At the edge's own wavevector, the next band lies 1.57 eV higher. Among the states within 0.1 eV of the edge, that vertical distance falls to about 1.47 eV.", "The valence band comes within 0.02 eV of its top at the zone-boundary point k = (0.5, 0, −0.5) too.", "Holes, whose edge lies at the zone-boundary point k = (0.5, −0.5, 0): 1.62 mₑ along a, 300 at 4° from b and 1500 at 4° from the normal to the ab plane, with a harmonic mean of 4.82. Within the layers the mass runs from 1.62 mₑ along a to 300 along b, with a harmonic mean of 3.21, or 3.13 with the heavier counted as 50. Their band comes within 0.02 eV of that edge at the zone-boundary point k = (0.5, 0, −0.5), where the gap counts as direct. Their density-of-states mass, with all bands and valleys, is 5.80 mₑ. At the edge's own wavevector, the next band lies 1.05 eV lower. Among the states within 0.1 eV of the edge, that vertical distance falls to about 0.90 eV.", "The remaining notes are on the crystal's structure and ground state.", "At its size, the gap in r²SCAN+rVV10 is typically 20 to 40% too narrow, by our tests, and can be under half the real one."]}, "run_times": {"this_property": ["r²SCAN+rVV10 single point with band energies, 5 runs (62 atoms, 36 k-points): from 22 s (bands at 38 k-points) to 92 s (bands at 154 k-points) on 16 vCPUs (AMD EPYC), summing to 5.8 min.", "BoltzTraP2, band interpolation and Boltzmann transport (62 atoms, 2 bands, 430 irreducible k-points): 3 s on 4 vCPUs (Intel Xeon).", "Together these used 92 vCPU-minutes."]}}